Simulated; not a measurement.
{"formula": "YAuIn", "space_group": "P-62m", "property": "optical response and colour of a metal", "method": {"name": "r²SCAN", "program": "dft", "known_error": "In our tests on 21 metals, its reflectance near 633 nm missed the measured one by 4 percentage points in the median, but by 19 to 28 in copper, TiN and AuAl₂, and in an earlier test by 38 in VN."}, "notes": ["The spectrum is that of independent particles, without local fields or spin–orbit coupling. The free electrons' damping isn't calculated, but taken as 0.1 eV. The transitions between bands are smeared by 0.1 eV, and their lifetimes, which would smooth peaks and dips, are left out.", "A reflectance is a flat surface's at normal incidence, and the colour is that of its mirror reflection in daylight. They and ε are means over polarisations. The film is free-standing and has that mean ε, and the sunlight is AM1.5G. The sphere is far smaller than the wavelength, and a value for a range is a mean over photon energy. The dip is the lowest clear local minimum from 390 to 750 nm, and its place is only rough.", "r²SCAN puts the filled d bands of Au too high, so any transitions from them begin too low, in a true metal by some tenths of an eV.", "The lowest plasmon is taken as the first energy at which ε₁ rises through zero with an ε₂ under 2, or under 5 if that zero is sharp. The strongest peak of energy loss can lie far higher. Over 8 eV ε₁ often grazes zero, so the plasmon can be many eV wide, and another zero could have counted. Its energy hasn't been tested against measurement."], "caution": "The crystal's structure or ground state is in some doubt; see the notes after the results.", "structure": {"cell": {"a": 7.756, "c": 3.935}, "sites": [["Y", "3f", 0.4034, 0, 0], ["Au", "1a", 0, 0, 0], ["Au", "2d", "1/3", "2/3", 0.5], ["In", "3g", 0.7378, 0, 0.5]], "relaxed_in": "r²SCAN", "starting_structure": "a measured one from the Crystallography Open Database"}, "values": {"unscreened_plasma_energy_of_free_electrons_eV": 3.41, "least_unscreened_plasma_energy_over_polarisations_eV": 1.73, "polarisation_of_plasmon_and_onset": "along c", "lowest_plasmon_eV": 12.38, "interband_onset_eV": null, "reflectance_percent": {"450 nm": 49, "550 nm": 56, "633 nm": 55, "650 nm": 55}, "permittivity_at_633_nm": {"ε1": 2.8, "ε2": 21}, "dip_in_reflectance": {"wavelength_nm": 510, "reflectance_percent": 44}, "interband_ε2": {"0.5 eV": 9.9, "0.75 eV": 9.8, "1 eV": 31, "1.25 eV": 46, "1.5 eV": 35, "2 eV": 23, "3 eV": 18, "5 eV": 5.8}, "colour_CIELAB": {"L*": 78, "a*": 4, "b*": 5, "C*": 7}, "sunlight_absorbed_by_an_opaque_piece_percent": 42, "daylight_through_a_10_nm_film_percent": 25, "width_of_hyperbolic_range_eV": 0.3, "absorption_of_a_small_sphere_in_water_um2_per_um3": {"400 to 700 nm": 15, "700 to 1350 nm": 3.7}, "mean_interband_ε2_from_800_to_2500_nm": 27}, "ground_state": {"method": "r²SCAN", "program": "dft", "energy_above_hull_meV_per_atom": 0, "magnetic_order": "none"}, "notes_on_the_results": {"notes": ["The free electrons' plasma energy is 3.41 eV (1.7 across c and 5.4 along c). The plasmon is given for light polarised along c, where the crystal conducts best. That polarisation's ε₁ first rises through zero at 0.85 eV, but with an ε₂ of 14 that is too damped to count as a plasmon. The lowest zero that is sharp, or has little loss, is the plasmon at 12.38 eV.", "Up to 8 eV, the mean ε₂ of the transitions between bands has local peaks of 46 at 1.2 eV and 18 at 3.0 eV. For light polarised along c, the ε₂ of the transitions between bands is already over 1 at 0.3 eV, the lowest energy that is looked at, so no onset is given. A clear window, in which it stays under 1 just above the plasmon, is looked for only where the plasmon lies under 5 eV.", "At 633 nm, by axis, ε is 7.3 + 25i across c and −6.1 + 14i along c. Depending on the polarisation, it reflects 54% across c and 58% along c, a contrast of 5 points by the unrounded values.", "Between 0.5 and 5 eV, a small sphere of it in water absorbs with its most prominent peak at 2.32 eV, where its cross-section for each volume is 19 μm² per μm³ and ε is −0.83 + 7.9i for the polarisation that absorbs most. By 5 eV that cross-section has risen further, to 87. The sphere's plasmon needs ε₁ near −3.5 and a small ε₂.", "From 0.48 eV to 0.78 eV the crystal is hyperbolic: ε₁ is negative for one polarisation and positive for another, and in both larger in size than ε₂. The loss matters least at 0.68 eV, where ε is 33 + 12i across c and −33 + 12i along c. Its lower end is set by the positive ε₁, where ε is 17 + 18i across c. Its upper end is set by the negative ε₁, where ε is −11 + 11i along c.", "The remaining notes are on the crystal's structure and ground state.", "Learned potentials relaxed some other structures of this formula and put them higher, and DFT didn't calculate them, so one may still be lower."]}, "run_times": {"this_property": ["r²SCAN single point with independent-particle optics (9 atoms, 396 k-points, 73 empty bands): 95 min on 4 vCPUs (AMD EPYC)."]}}